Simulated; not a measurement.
{"formula": "La2Ni5B4", "space_group": "C2/m", "property": "optical response and colour of a metal", "method": {"name": "r²SCAN", "program": "dft", "known_error": "In our tests on 21 metals, its reflectance near 633 nm missed the measured one by 4 percentage points in the median, but by 19 to 28 in copper, TiN and AuAl₂, and in an earlier test by 38 in VN."}, "notes": ["The spectrum is that of independent particles, without local fields or spin–orbit coupling. The free electrons' damping isn't calculated, but taken as 0.1 eV. The transitions between bands are smeared by 0.1 eV, and their lifetimes, which would smooth peaks and dips, are left out.", "A reflectance is a flat surface's at normal incidence, and the colour is that of its mirror reflection in daylight. They and ε are means over polarisations. The film is free-standing and has that mean ε, and the sunlight is AM1.5G. The sphere is far smaller than the wavelength, and a value for a range is a mean over photon energy.", "r²SCAN misplaces the f levels of La, so the transitions from or to them are unreliable.", "The lowest plasmon is taken as the first energy at which ε₁ rises through zero with an ε₂ under 2, or under 5 if that zero is sharp. The strongest peak of energy loss can lie far higher. Over 8 eV ε₁ often grazes zero, so the plasmon can be many eV wide, and another zero could have counted. Its energy hasn't been tested against measurement."], "structure": {"cell": {"a": 9.752, "b": 5.122, "c": 6.782, "beta": 124.88}, "sites": [["La", "4i", 0.2744, 0, 0.8527], ["Ni", "2a", 0, 0, 0], ["Ni", "8j", 0.0776, 0.2525, 0.3746], ["B", "4i", 0.2213, 0, 0.3404], ["B", "4i", 0.403, 0, 0.3646]], "relaxed_in": "r²SCAN", "starting_structure": "a measured one from the Crystallography Open Database"}, "values": {"unscreened_plasma_energy_of_free_electrons_eV": 2.75, "least_unscreened_plasma_energy_over_polarisations_eV": 1.88, "polarisation_of_plasmon_and_onset": "in the direction in which the crystal conducts best", "lowest_plasmon_eV": 14.43, "interband_onset_eV": null, "reflectance_percent": {"450 nm": 47, "550 nm": 48, "633 nm": 51, "650 nm": 52}, "permittivity_at_633_nm": {"ε1": 0.96, "ε2": 18}, "interband_ε2": {"0.5 eV": 40, "0.75 eV": 35, "1 eV": 32, "1.25 eV": 27, "1.5 eV": 25, "2 eV": 18, "3 eV": 13, "5 eV": 7.7}, "colour_CIELAB": {"L*": 75, "a*": 2, "b*": 1, "C*": 2}, "sunlight_absorbed_by_an_opaque_piece_percent": 47, "daylight_through_a_10_nm_film_percent": 27, "width_of_hyperbolic_range_eV": 0.0, "absorption_of_a_small_sphere_in_water_um2_per_um3": {"400 to 700 nm": 16, "700 to 1350 nm": 5.1}, "mean_interband_ε2_from_800_to_2500_nm": 31}, "ground_state": {"method": "r²SCAN", "program": "dft", "energy_above_hull_meV_per_atom": 3, "magnetic_order": "none"}, "notes_on_the_results": {"notes": ["The free electrons' plasma energy is 2.75 eV (3.3 at 5° from a, 2.9 along b and 1.9 nearly perpendicular to the ab plane). The plasmon is given for light polarised in the direction in which the crystal conducts best. That polarisation's ε₁ first rises through zero at 0.67 eV, but with an ε₂ of 30 that is too damped to count as a plasmon. The lowest zero that is sharp, or has little loss, is the plasmon at 14.43 eV.", "For light polarised in the direction in which the crystal conducts best, the ε₂ of the transitions between bands is already over 1 at 0.3 eV, the lowest energy that is looked at, so no onset is given. A clear window, in which it stays under 1 just above the plasmon, is looked for only where the plasmon lies under 5 eV.", "At 633 nm, by axis, ε is −1.7 + 18i at 45° from c, 1.4 + 19i along b and 3.2 + 18i at 10° from a. Depending on the polarisation, the reflectance runs from 48 to 54%, a contrast of 6 points.", "The absorption of a small sphere of it in water has no strong, clear peak between 0.5 and 5 eV, but rises to 57 μm² per μm³ by 5 eV. The sphere's plasmon needs ε₁ near −3.5 and a small ε₂.", "From 3.98 eV to 5.90 eV, ε₁ is negative for one polarisation and positive for another, and that is the widest of several such stretches. But to count as hyperbolic it has to be larger in size than ε₂ in both, and no such range is 0.05 eV wide. Within that stretch it comes nearest at 5.72 eV, where ε is −1.1 + 6.5i at 13° from a and 0.83 + 7.2i at 22° from c."]}, "run_times": {"this_property": ["r²SCAN single point with independent-particle optics (11 atoms, 420 k-points, 94 empty bands): 13 min on 16 vCPUs (AMD EPYC)."]}}